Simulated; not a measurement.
{"material": "Nb₃Te on 4H-SiC(000-1)", "family": "contacts to silicon carbide", "design": {"semiconductor": "4H-SiC", "face": "(000-1)", "contact": "Nb3Te"}, "name": "Nb₃Te on 4H-SiC(000-1)", "semiconductor": "4H-SiC", "semiconductor_face": "(000-1)", "contact": "Nb3Te", "contact_structure": "relaxed from COD 1523365", "contact_space_group": "Pm-3n", "spin": "none, so any magnetic order is left out", "terminating_element": null, "segregated_element": null, "method": "Periodic cells of alternating semiconductor and contact, each with two interfaces and its own orientation of the contact, which takes the strain. The learned potential PET-MAD chose each cell's endings and arrangement. Our DFT code then relaxed all but the semiconductor's middle in r²SCAN (PAW, 480 eV). A barrier joins r²SCAN's Fermi level to the bulk's HSE06 band edges through the electrostatic potential in that middle, with spin–orbit coupling in the valence edge. It is the named face's, and the interface energy is the mean of that face's and the opposite one's. The interface energy is against the bulk semiconductor and the strained contact, whose strain energy is the learned potential's, at the chemical potentials given, which are in the middle of any range that is left free, and against the pure element for any added atoms. That with no reservoir has each cell at the potentials that favour it least, of those that the two crystals allow. A relaxation has settled once its forces are under 0.12 eV/Å and the next step promises under 0.03 eV, or once they are under 0.35 eV/Å and two steps have gained under 0.03 eV.", "check_against_measurements": {"summary": "This method failed its comparison with measurements on such contacts. Against 8 published barriers of cleanly laid or reacted contacts on bare 6H-SiC, it was 0.39 eV off (root mean square), and 0.18 eV too high on average. Seven more, on oxygen-covered 3C-SiC, were 0.71 eV too low. Over all 15, the difference between two contacts was 0.51 eV off, which is worse than the 0.41 eV of predicting none, and had the right sign in only 12 of 23 pairs that differ by 0.2 eV or more. Most compounds, and interface energies, are unchecked. The calculated gaps are 0.11 to 0.14 eV under the measured ones in Hara's thesis (Kyoto University). So these values are this method's, and aren't known to be a real contact's.", "properties": {}}, "notes": ["with one cell, the barrier is that of the arrangement found, and another search could give a different one", "on this polar face the barrier is rough, as the potential's slope in the semiconductor's middle is followed in a straight line to the face", "every interface is clean and at 0 K; the search lets the outer 3 to 4 Å of each crystal mix, which for a reactive metal can take up most or all of the contact, as that may be only 11 Å thick", "the search is short and can miss the lowest arrangement, and the barriers have no image lowering or band bending", "the k-mesh is shifted to leave out the zone's centre, so states at a band's very edge aren't sampled; a negative barrier means that the Fermi level lies in the band, and its size is rough", "VASP supplied the band edges' small steps from the k-mesh to the true extrema, and the spin–orbit shift", "the search could add or remove outer atoms, so the element that meets the contact needn't be the one that usually ends this face"], "electron_barrier_eV": 1.11, "hole_barrier_eV": 2.03, "hse06_band_gap_eV": 3.14, "interface_energy_J_per_m2": 1.72, "interface_energy_with_no_reservoir_J_per_m2": 2.17, "values_are": "means over the cells", "cells_without_a_result": 0, "barrier_standard_error_eV": 0.27, "barrier_standard_error_is": "from the 0.27 eV by which such a contact's cells usually scatter", "chemical_potentials_against_the_elements_eV": {"Si": -0.36, "C": -0.36, "Nb": -0.15, "Te": -0.46}, "cells": [{"contact_face": "(210)", "contact_strains_percent": [4.5, 1.1], "area_angstrom2": 65.5, "formula": "C72Nb36Si81Te11", "electron_barrier_eV": 1.11, "hole_barrier_eV": 2.03, "interface_energy_J_per_m2": 1.72, "rough_electron_barrier_at_the_opposite_face_eV": 0.89, "k_mesh": [6, 2, 1], "largest_force_eV_per_angstrom": 0.1, "relaxation_settled": true, "thickest_mixed_layer_angstrom": 0.0, "contact_atoms": 47, "contact_atoms_over_3.6_angstrom_from_the_semiconductors": 30, "structure_from_the_learned_potential": {"lattice_angstrom": [[4.614, 2.664, 0.0], [-6.152, 10.655, 0.0], [0.619, -6.02, 38.662]], "species": ["Nb", "Nb", "Nb", "Nb", "Te", "Nb", "Te", "Te", "Nb", "Nb", "Nb", "Nb", "Nb", "Nb", "Si", "Si", "Si", "Si", "Si", "Si", "Si", "Si", "C", "C", "C", "C", "C", "C", "C", "C", "Si", "Si", "Si", "Si", "Si", "Si", "Si", "Si", "C", "C", "C", "C", "C", "C", "C", "C", "Si", "Si", "Si", "Si", "Si", "Si", "Si", "Si", "C", "C", "C", "C", "C", "C", "C", "C", "Si", "Si", "Si", "Si", "Si", "Si", "Si", "Si", "C", "C", "C", "C", "C", "C", "C", "C", "Si", "Si", "Si", "Si", "Si", "Si", "Si", "Si", "C", "C", "C", "C", "C", "C", "C", "C", "Si", "Si", "Si", "Si", "Si", "Si", "Si", "Si", "C", "C", "C", "C", "C", "C", "C", "C", "Si", "Si", "Si", "Si", "Si", "Si", "Si", "Si", "C", "C", "C", "C", "C", "C", "C", "C", "Si", "Si", "Si", "Si", "Si", "Si", "Si", "Si", "C", "C", "C", "C", "C", "C", "C", "C", "Si", "Si", "Si", "Si", "Si", "Si", "Si", "Si", "C", "C", "C", "C", "C", "C", "C", "C", "Si", "Si", "Si", "Si", "Si", "Si", "Si", "Si", "Si", "Nb", "Nb", "Nb", "Nb", "Nb", "Te", "Nb", "Te", "Nb", "Nb", "Te", "Nb", "Nb", "Nb", "Nb", "Te", "Nb", "Nb", "Te", "Nb", "Nb", "Nb", "Nb", "Te", "Nb", "Nb", "Te", "Nb", "Nb", "Nb", "Nb", "Te", "Nb"], "cartesian_positions_angstrom": [[0.048, 1.553, -15.07], [-0.382, 5.288, -15.002], [2.312, 3.008, -14.999], [-3.506, 10.48, -14.845], [-1.774, 7.91, -14.813], [1.198, 7.906, -14.483], [-1.44, 12.153, -13.719], [0.201, 3.492, -13.003], [-3.245, 8.766, -12.428], [-1.439, 6.177, -12.428], [-0.106, 8.924, -12.404], [1.595, 1.001, -12.382], [1.518, 6.121, -12.336], [3.162, 3.632, -12.263], [-3.058, 10.658, -10.443], [1.522, 7.994, -10.401], [-0.056, 10.662, -10.393], [-1.577, 7.983, -10.382], [-6.123, 10.661, -10.362], [0.008, 5.315, -10.336], [1.574, 2.668, -10.306], [-1.517, 2.686, -10.308], [-3.107, 8.876, -9.806], [-0.03, 8.876, -9.791], [-1.55, 6.209, -9.782], [-1.555, 11.551, -9.771], [-4.583, 11.536, -9.75], [1.534, 6.232, -9.754], [3.108, 3.568, -9.718], [0.025, 3.556, -9.724], [-3.088, 8.881, -7.896], [-0.01, 8.88, -7.888], [-1.546, 11.545, -7.877], [-1.541, 6.214, -7.874], [-4.601, 11.542, -7.86], [1.539, 6.224, -7.857], [3.091, 3.557, -7.838], [0.013, 3.556, -7.837], [-3.083, 7.104, -7.279], [-1.547, 9.764, -7.276], [-0.006, 7.107, -7.265], [-4.616, 9.763, -7.263], [-1.536, 4.446, -7.252], [-3.072, 12.433, -7.244], [1.548, 4.45, -7.242], [0.015, 1.779, -7.24], [-3.073, 12.431, -5.345], [0.007, 1.778, -5.341], [-1.542, 9.766, -5.361], [-4.614, 9.766, -5.355], [-0.003, 7.108, -5.354], [-3.079, 7.106, -5.362], [1.542, 4.446, -5.342], [-1.538, 4.445, -5.347], [-1.537, 11.54, -4.727], [1.541, 0.886, -4.722], [-0.002, 8.882, -4.732], [-3.077, 8.879, -4.73], [1.536, 6.222, -4.724], [-1.54, 6.22, -4.729], [3.078, 3.554, -4.721], [0.001, 3.556, -4.723], [-1.538, 11.543, -2.832], [1.538, 0.888, -2.832], [0.0, 8.879, -2.832], [-3.076, 8.879, -2.832], [1.538, 6.215, -2.832], [-1.538, 6.215, -2.832], [3.076, 3.552, -2.832], [0.0, 3.552, -2.832], [0.0, 10.655, -2.209], [-3.076, 10.655, -2.209], [-3.076, 5.327, -2.209], [-1.538, 7.991, -2.209], [-1.538, 2.664, -2.209], [0.0, 5.327, -2.209], [0.0, 0.0, -2.209], [1.538, 2.664, -2.209], [0.0, 10.655, -0.315], [-3.076, 10.655, -0.315], [-3.076, 5.327, -0.315], [-1.538, 7.991, -0.315], [-1.538, 2.664, -0.315], [0.0, 5.327, -0.315], [0.0, 0.0, -0.315], [1.538, 2.664, -0.315], [-1.538, 11.543, 0.315], [1.538, 0.888, 0.315], [0.0, 8.879, 0.315], [-3.076, 8.879, 0.315], [1.538, 6.215, 0.315], [-1.538, 6.215, 0.315], [3.076, 3.552, 0.315], [0.0, 3.552, 0.315], [-1.538, 11.543, 2.203], [1.538, 0.888, 2.203], [0.0, 8.879, 2.203], [-3.076, 8.879, 2.203], [1.538, 6.215, 2.203], [-1.538, 6.215, 2.203], [3.076, 3.552, 2.203], [0.0, 3.552, 2.203], [-3.076, 12.431, 2.826], [0.0, 1.776, 2.826], [-1.538, 9.767, 2.826], [-4.614, 9.767, 2.826], [0.0, 7.103, 2.826], [-3.076, 7.103, 2.826], [1.538, 4.44, 2.826], [-1.538, 4.44, 2.826], [-3.074, 12.433, 4.718], [-0.001, 1.781, 4.718], [-1.538, 9.766, 4.72], [-4.615, 9.766, 4.714], [0.003, 7.102, 4.724], [-3.073, 7.101, 4.72], [1.534, 4.44, 4.72], [-1.54, 4.437, 4.723], [-1.535, 11.541, 5.352], [1.537, 0.888, 5.342], [0.003, 8.882, 5.356], [-3.081, 8.876, 5.349], [1.537, 6.209, 5.365], [-1.533, 6.209, 5.357], [3.075, 3.558, 5.348], [-0.004, 3.556, 5.364], [1.533, 0.885, 7.219], [3.074, 3.558, 7.228], [-3.086, 8.871, 7.232], [-1.537, 11.536, 7.236], [0.003, 8.882, 7.241], [-1.529, 6.202, 7.244], [1.539, 6.204, 7.256], [-0.001, 3.562, 7.254], [-1.539, 7.986, 7.831], [1.54, 2.663, 7.841], [-3.08, 10.649, 7.84], [4.603, 2.66, 7.847], [1.541, 7.977, 7.864], [-1.53, 2.666, 7.897], [-0.007, 10.655, 7.915], [0.006, 5.331, 7.935], [-1.538, 7.986, 9.688], [1.547, 2.653, 9.709], [-3.098, 10.648, 9.716], [4.591, 2.665, 9.727], [-3.068, 5.304, 9.743], [-1.511, 2.664, 9.799], [-0.007, 10.655, 9.845], [0.012, 5.332, 9.869], [-4.642, 11.515, 10.312], [0.012, 8.828, 10.364], [-3.04, 8.894, 10.372], [-1.58, 6.231, 10.381], [3.067, 3.553, 10.389], [-1.593, 11.562, 10.409], [0.051, 3.537, 10.43], [1.586, 6.222, 10.485], [-2.058, 6.591, 12.182], [1.484, 1.051, 12.19], [-2.538, 8.953, 12.224], [-2.14, 11.8, 12.221], [-0.179, 8.575, 12.236], [2.886, 3.373, 12.29], [0.41, 3.225, 12.293], [1.87, 6.268, 12.378], [-0.482, 6.06, 13.754], [-3.255, 10.512, 14.102], [1.408, 7.988, 14.206], [4.512, 2.665, 14.249], [1.62, 4.624, 14.34], [-0.777, 3.449, 14.498], [-0.232, 10.742, 14.642], [-1.897, 8.272, 15.054], [1.7, 1.996, 15.613], [-0.751, 6.194, 16.28], [3.724, 3.826, 16.709], [2.137, 6.447, 16.776], [0.712, 9.081, 16.768], [-2.067, 11.185, 16.832], [-4.349, 9.847, 16.872], [0.47, 4.051, 17.369], [-1.962, 8.377, 17.921], [1.71, 1.973, 18.512], [0.031, 10.228, 19.064], [-1.534, 12.917, 19.116], [-1.88, 5.543, 19.087], [0.413, 6.867, 19.114], [3.107, 4.884, 19.083], [-3.205, 10.493, 19.678], [0.482, 4.11, 20.285], [-1.976, 8.338, 20.82], [2.483, 5.987, 21.471], [0.962, 8.608, 21.367], [0.566, 1.338, 21.405], [2.865, 2.691, 21.412], [-0.594, 11.287, 21.405], [-0.744, 6.209, 22.014], [-3.186, 10.441, 22.572], [0.592, 4.144, 23.213]]}, "structure_relaxed_in_r2scan": {"lattice_angstrom": [[4.614, 2.664, 0.0], [-6.152, 10.655, 0.0], [0.678, -5.937, 38.657]], "species": ["Nb", "Nb", "Nb", "Nb", "Te", "Nb", "Te", "Te", "Nb", "Nb", "Nb", "Nb", "Nb", "Nb", "Si", "Si", "Si", "Si", "Si", "Si", "Si", "Si", "C", "C", "C", "C", "C", "C", "C", "C", "Si", "Si", "Si", "Si", "Si", "Si", "Si", "Si", "C", "C", "C", "C", "C", "C", "C", "C", "Si", "Si", "Si", "Si", "Si", "Si", "Si", "Si", "C", "C", "C", "C", "C", "C", "C", "C", "Si", "Si", "Si", "Si", "Si", "Si", "Si", "Si", "C", "C", "C", "C", "C", "C", "C", "C", "Si", "Si", "Si", "Si", "Si", "Si", "Si", "Si", "C", "C", "C", "C", "C", "C", "C", "C", "Si", "Si", "Si", "Si", "Si", "Si", "Si", "Si", "C", "C", "C", "C", "C", "C", "C", "C", "Si", "Si", "Si", "Si", "Si", "Si", "Si", "Si", "C", "C", "C", "C", "C", "C", "C", "C", "Si", "Si", "Si", "Si", "Si", "Si", "Si", "Si", "C", "C", "C", "C", "C", "C", "C", "C", "Si", "Si", "Si", "Si", "Si", "Si", "Si", "Si", "C", "C", "C", "C", "C", "C", "C", "C", "Si", "Si", "Si", "Si", "Si", "Si", "Si", "Si", "Si", "Nb", "Nb", "Nb", "Nb", "Nb", "Te", "Nb", "Te", "Nb", "Nb", "Te", "Nb", "Nb", "Nb", "Nb", "Te", "Nb", "Nb", "Te", "Nb", "Nb", "Nb", "Nb", "Te", "Nb", "Nb", "Te", "Nb", "Nb", "Nb", "Nb", "Te", "Nb"], "cartesian_positions_angstrom": [[-0.058, 1.516, -15.07], [-0.479, 5.235, -14.965], [2.256, 2.927, -15.037], [-3.557, 10.403, -14.86], [-1.883, 7.833, -14.842], [1.091, 7.868, -14.516], [-1.488, 12.136, -13.779], [0.224, 3.468, -13.026], [-3.232, 8.811, -12.45], [-1.476, 6.18, -12.423], [-0.094, 8.902, -12.357], [1.582, 0.984, -12.405], [1.594, 6.116, -12.352], [3.151, 3.619, -12.275], [-3.042, 10.67, -10.45], [1.529, 7.998, -10.421], [-0.049, 10.682, -10.404], [-1.582, 7.996, -10.403], [-6.108, 10.649, -10.385], [0.016, 5.308, -10.37], [1.585, 2.668, -10.33], [-1.491, 2.691, -10.328], [-3.102, 8.887, -9.777], [-0.021, 8.882, -9.785], [-1.542, 6.215, -9.783], [-1.544, 11.555, -9.744], [-4.578, 11.542, -9.741], [1.548, 6.228, -9.764], [3.118, 3.569, -9.721], [0.043, 3.558, -9.717], [-3.086, 8.888, -7.888], [-0.005, 8.882, -7.894], [-1.541, 11.549, -7.869], [-1.538, 6.217, -7.884], [-4.6, 11.544, -7.858], [1.543, 6.223, -7.868], [3.096, 3.559, -7.843], [0.019, 3.557, -7.844], [-3.078, 7.106, -7.272], [-1.541, 9.766, -7.262], [-0.001, 7.107, -7.265], [-4.613, 9.769, -7.245], [-1.533, 4.446, -7.253], [-3.071, 12.437, -7.234], [1.553, 4.452, -7.238], [0.017, 1.781, -7.232], [-3.074, 12.432, -5.344], [0.007, 1.777, -5.341], [-1.539, 9.766, -5.359], [-4.611, 9.768, -5.35], [-0.0, 7.106, -5.359], [-3.077, 7.105, -5.363], [1.544, 4.446, -5.344], [-1.537, 4.445, -5.352], [-1.536, 11.542, -4.723], [1.542, 0.887, -4.716], [0.001, 8.88, -4.729], [-3.074, 8.878, -4.725], [1.538, 6.221, -4.723], [-1.538, 6.22, -4.728], [3.079, 3.554, -4.717], [0.003, 3.556, -4.722], [-1.538, 11.543, -2.832], [1.538, 0.888, -2.832], [0.0, 8.879, -2.832], [-3.076, 8.879, -2.832], [1.538, 6.215, -2.832], [-1.538, 6.215, -2.832], [3.076, 3.552, -2.832], [0.0, 3.552, -2.832], [0.0, 10.655, -2.209], [-3.076, 10.655, -2.209], [-3.076, 5.327, -2.209], [-1.538, 7.991, -2.209], [-1.538, 2.664, -2.209], [0.0, 5.327, -2.209], [0.0, 0.0, -2.209], [1.538, 2.664, -2.209], [0.0, 10.655, -0.315], [-3.076, 10.655, -0.315], [-3.076, 5.327, -0.315], [-1.538, 7.991, -0.315], [-1.538, 2.664, -0.315], [0.0, 5.327, -0.315], [0.0, 0.0, -0.315], [1.538, 2.664, -0.315], [-1.538, 11.543, 0.315], [1.538, 0.888, 0.315], [0.0, 8.879, 0.315], [-3.076, 8.879, 0.315], [1.538, 6.215, 0.315], [-1.538, 6.215, 0.315], [3.076, 3.552, 0.315], [0.0, 3.552, 0.315], [-1.538, 11.543, 2.203], [1.538, 0.888, 2.203], [0.0, 8.879, 2.203], [-3.076, 8.879, 2.203], [1.538, 6.215, 2.203], [-1.538, 6.215, 2.203], [3.076, 3.552, 2.203], [0.0, 3.552, 2.203], [-3.076, 12.431, 2.826], [0.0, 1.776, 2.826], [-1.538, 9.767, 2.826], [-4.614, 9.767, 2.826], [0.0, 7.103, 2.826], [-3.076, 7.103, 2.826], [1.538, 4.44, 2.826], [-1.538, 4.44, 2.826], [-3.072, 12.43, 4.721], [0.002, 1.78, 4.721], [-1.536, 9.764, 4.722], [-4.612, 9.764, 4.717], [0.005, 7.101, 4.726], [-3.071, 7.1, 4.722], [1.538, 4.438, 4.722], [-1.537, 4.437, 4.724], [-1.533, 11.54, 5.351], [1.539, 0.886, 5.343], [0.006, 8.882, 5.354], [-3.078, 8.874, 5.35], [1.54, 6.208, 5.361], [-1.529, 6.209, 5.355], [3.08, 3.556, 5.347], [-0.0, 3.556, 5.362], [1.538, 0.885, 7.226], [3.082, 3.558, 7.231], [-3.082, 8.873, 7.237], [-1.534, 11.537, 7.239], [0.009, 8.881, 7.244], [-1.522, 6.202, 7.245], [1.546, 6.206, 7.255], [0.006, 3.562, 7.258], [-1.535, 7.986, 7.827], [1.549, 2.664, 7.838], [-3.075, 10.65, 7.84], [4.607, 2.66, 7.849], [1.549, 7.978, 7.853], [-1.523, 2.665, 7.89], [-0.004, 10.656, 7.908], [0.014, 5.333, 7.928], [-1.532, 7.986, 9.692], [1.555, 2.657, 9.712], [-3.093, 10.647, 9.722], [4.598, 2.668, 9.738], [-3.054, 5.306, 9.738], [-1.505, 2.664, 9.797], [-0.0, 10.653, 9.842], [0.025, 5.334, 9.871], [-4.634, 11.522, 10.308], [0.025, 8.825, 10.351], [-3.035, 8.892, 10.369], [-1.569, 6.23, 10.38], [3.074, 3.555, 10.397], [-1.59, 11.563, 10.419], [0.059, 3.537, 10.421], [1.599, 6.226, 10.477], [-2.067, 6.583, 12.188], [1.465, 1.034, 12.194], [-2.506, 8.95, 12.218], [-2.132, 11.767, 12.227], [-0.167, 8.615, 12.224], [2.892, 3.429, 12.306], [0.432, 3.248, 12.274], [1.892, 6.282, 12.381], [-0.485, 6.093, 13.742], [-3.284, 10.505, 14.062], [1.393, 8.0, 14.174], [4.508, 2.643, 14.203], [1.601, 4.632, 14.314], [-0.795, 3.437, 14.438], [-0.23, 10.706, 14.679], [-1.95, 8.311, 15.111], [1.669, 2.011, 15.613], [-0.774, 6.222, 16.269], [3.707, 3.825, 16.692], [2.134, 6.442, 16.753], [0.67, 9.056, 16.794], [-2.114, 11.198, 16.806], [-4.388, 9.852, 16.856], [0.441, 4.079, 17.359], [-2.002, 8.385, 17.955], [1.692, 1.977, 18.492], [-0.013, 10.248, 19.052], [-1.558, 12.928, 19.111], [-1.91, 5.536, 19.079], [0.388, 6.875, 19.103], [3.076, 4.904, 19.071], [-3.234, 10.515, 19.679], [0.467, 4.105, 20.282], [-1.996, 8.351, 20.811], [2.461, 5.982, 21.439], [0.93, 8.614, 21.346], [0.54, 1.35, 21.394], [2.85, 2.697, 21.402], [-0.621, 11.295, 21.421], [-0.771, 6.23, 21.982], [-3.21, 10.455, 22.58], [0.537, 4.172, 23.22]]}}], "notes_on_the_results": {"notes": ["the search could add or remove atoms at the chemical potentials given, as if from a reservoir, and the interface energy includes what that gained; had the two crystals been their only source, with pure elements left over, the same cells would give 2.17 J/m², or less if those elements reacted in turn"]}, "run_times": ["structure search with the learned potential PET-MAD (200 atoms): 828 s on 16 vCPUs (AMD EPYC).", "r²SCAN relaxation in our DFT code (200 atoms): 531 s on 16 vCPUs (Intel Xeon).", "r²SCAN single point in our DFT code (200 atoms): 884 s on 16 vCPUs (Intel Xeon)."]}